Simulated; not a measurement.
{"formula": "C28H28CoN2O6", "space_group": "P-1", "property": "refractive index and optical absorption", "method": {"name": "r²SCAN+rVV10 by independent particles, moved to HSE06's gap, without excitons, local fields, phonons or spin–orbit coupling", "program": "dft", "known_error": "We have no test on magnets, and in our tests on 54 other crystals with direct gaps over 1.2 eV, it missed the refractive index measured below the gap by 3% on average."}, "notes": ["The onsets share the error of HSE06's gap. In our tests on 44 magnetic insulators of 3d metals, HSE06 missed the measured gap, mostly an edge of absorption, by 0.7 eV on average, and was usually too wide.", "The remaining notes are on the crystal's structure and ground state.", "Without a U, the gap in r²SCAN+rVV10 of a compound with moments on an open d shell can be several times too narrow.", "r²SCAN+rVV10 can choose the wrong magnetic order, or give one to a crystal that really has none."], "caution": "Some of these results are doubtful; see the notes after them.", "values": {"refractive_index_at_long_wavelengths": 1.81, "electronic_permittivity": 3.28, "refractive_index_at_589_nm": 1.88, "refractive_index_at_589_nm_by_polarisation": {"at 28° from b": 1.59, "nearly perpendicular to the bc plane": 1.9, "at 20° from c": 2.09}, "birefringence_at_long_wavelengths": 0.42, "birefringence_at_589_nm": 0.501, "abbe_number": 15, "onset_of_direct_absorption_at_1_per_μm_eV": 3.25, "onset_above_band_gap_eV": 0.38, "onset_of_direct_absorption_at_10_per_μm_eV": 3.42, "direct_absorption_at_589_nm_per_μm": 0, "efficiency_of_an_ideal_solar_cell_0.5_μm_thick_by_direct_absorption_percent": 2.8}, "structure": {"cell": {"a": 6.058, "b": 9.358, "c": 10.827, "alpha": 97.94, "beta": 97.16, "gamma": 106.72}, "sites": [["N", "2i", 0.2484, 0.6293, 0.8806], ["H", "2i", 0.0355, 0.4391, 0.7506], ["H", "2i", 0.0919, 0.4068, 0.9072], ["H", "2i", 0.1035, 0.4888, 0.1301], ["H", "2i", 0.0918, 0.3269, 0.2831], ["H", "2i", 0.2997, 0.8078, 0.6705], ["H", "2i", 0.3355, 0.9044, 0.4755], ["H", "2i", 0.3412, 1.0041, 0.3345], ["H", "2i", 0.3811, 0.859, 0.9404], ["H", "2i", 0.3715, 0.6542, 0.3578], ["H", "2i", 0.4455, 0.369, 0.4429], ["H", "2i", 0.3867, 0.7563, 0.1589], ["H", "2i", 0.3981, 0.268, 0.1223], ["H", "2i", 0.4564, 0.5729, 0.754], ["H", "2i", 0.4692, 0.4558, 0.0904], ["Co", "1a", 0, 0, 0], ["C", "2i", 0.027, 0.1137, 0.7181], ["C", "2i", 0.036, 0.1723, 0.6008], ["C", "2i", 0.0563, 0.4883, 0.8507], ["C", "2i", 0.0763, 0.2885, 0.3722], ["C", "2i", 0.1428, 0.7892, 0.6018], ["C", "2i", 0.1622, 0.8455, 0.4909], ["C", "2i", 0.1902, 0.9767, 0.2582], ["C", "2i", 0.2216, 0.7622, 0.9259], ["C", "2i", 0.2397, 0.1392, 0.8051], ["C", "2i", 0.2568, 0.2547, 0.5742], ["C", "2i", 0.2728, 0.31, 0.4602], ["C", "2i", 0.4557, 0.2255, 0.7735], ["C", "2i", 0.463, 0.2804, 0.664], ["C", "2i", 0.4731, 0.6201, 0.8542], ["O", "2i", 0.0327, 0.7766, 0.9501], ["O", "2i", 0.2311, 0.031, 0.1609], ["O", "2i", 0.2523, 0.0882, 0.9085]], "relaxed_in": "r²SCAN+rVV10", "starting_structure": "a measured one from the Crystallography Open Database"}, "ground_state": {"method": "r²SCAN+rVV10", "program": "dft", "energy_above_hull_meV_per_atom": 172, "magnetic_order": "ferromagnetic", "kind_of_order_is_decided_in_this_method": false}, "notes_on_the_results": {"notes": ["Every transition is moved up by 1.64 eV, which makes the least direct gap 2.90 eV, as in HSE06. The band gap in HSE06 is 2.87 eV, and without phonons nothing is absorbed between the two.", "The transition across r²SCAN+rVV10's least direct gap, at Γ, is forbidden or nearly so: its Kane energy 2|p|²/m is under 0.01 eV. The first transition at that point whose mean Kane energy is 1 eV or more lies 1.43 eV higher.", "Direct absorption that is under 1 per μm, but can still matter in a thick piece, begins at the least direct gap of 2.90 eV.", "Some polarisation reaches 1 per μm at 2.93 eV, but from 3.62 to 3.87 eV none does, and only at 4.18 eV do they all. The first polarisation lies at 33° from a and the last at 17° from b, 61° apart. In between, the strongest absorption falls back to 0.00 per μm, at 3.79 eV.", "Up to 10 eV, the mean ε₂, smoothed by 0.1 eV, has 7 peaks, of which the lowest in energy and the most prominent are 1.1 at 3.4 eV, 2.7 at 4.4 eV, 3.1 at 5.1 eV and 3.6 at 6.0 eV.", "Sunlight (AM1.5G) offers 2.6 mA/cm² above the band gap of 2.87 eV, of which a film 500 nm thick on a mirror, with no reflection at its front, absorbs 1.2. With only the radiative loss of a perfect absorber with that gap, a film's efficiency would be 2.8%. That is as uncertain as the absorption near the edge.", "The shift exceeds the gap that it corrects, so the strength of the absorption near the edge is uncertain. Where that absorption is strong, the index is uncertain too, even at long wavelengths. In a magnet one shift for all transitions is crude, and those within an ion's own shell, which colour many such crystals, are missing.", "A weaker band lies below the main absorption, and the onset at 1 per μm may be either's.", "The remaining notes are on the crystal's structure and ground state.", "Its volume ends 9% smaller than in the measured structure from which it began. The calculation leaves out thermal and zero-point expansion.", "The magnetic order is undecided, since the lowest states are too close to rank with confidence.", "With one of its ions in another spin state, the crystal lies about as low, and the real one may be in that state."]}, "run_times": {"this_property": ["HSE06 single point with band energies (65 atoms, 16 k-points, bands at 4 k-points, spin-polarised): 49 s on 32 vCPUs (AMD EPYC).", "r²SCAN+rVV10 single point with independent-particle optics (65 atoms, 72 k-points, 255 bands, k·p interpolation between the k-points, spin-polarised): 5.2 min on 16 vCPUs (Intel Xeon).", "r²SCAN+rVV10 single point with independent-particle optics (65 atoms, 72 k-points, 1 k-point for the optics, 82 empty bands, spin-polarised): 4.0 min on 16 vCPUs (Intel Xeon).", "Together these used 2.9 vCPU-hours."]}}